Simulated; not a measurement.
{"formula": "KTlIn2Cl8", "space_group": "I-4", "property": "band gap", "method": {"name": "HSE06, without phonons or spin–orbit coupling, but for the values that name the coupling", "program": "dft"}, "notes": ["HSE06's band edges were sought on its k-mesh, at points where the ground state's bands lie at or near their edges, and where its own levels pointed to a narrower gap. So a place that symmetry doesn't fix is usually taken from those bands, and is only rough.", "The change that spin–orbit coupling makes to the gap is from HSE06 made self-consistent with it.", "In our tests on five halides of Tl or Pb, HSE06's gap with the coupling was 0.4 to 1.0 eV narrower than the measured one.", "Coordinates of k are in the reciprocal axes of the conventional cell."], "values": {"band_gap_eV": 4.62, "gap_type": "indirect", "valence_top_at": "near k = (0.5, 0.11, 0.08)", "conduction_bottom_at": "near k = (0.34, 0.26, 1)", "least_direct_gap_eV": 4.71, "least_direct_gap_at": "near k = (0.33, 0.24, 1)", "band_gap_with_spin_orbit_eV": 4.53, "least_direct_gap_with_spin_orbit_eV": 4.62}, "structure": {"cell": {"a": 6.866, "c": 15.023}, "sites": [["K", "2a", 0, 0, 0], ["Tl", "2c", 0, 0.5, 0.25], ["In", "2b", 0, 0, 0.5], ["In", "2d", 0, 0.5, 0.75], ["Cl", "8g", 0.1607, 0.2584, 0.8374], ["Cl", "8g", 0.1652, 0.7584, 0.4144]], "relaxed_in": "r²SCAN+rVV10", "starting_structure": "a calculated one from the Alexandria database"}, "ground_state": {"method": "r²SCAN+rVV10", "program": "dft", "energy_above_hull_meV_per_atom": 29, "band_gap_eV": 3.93, "band_gap_with_spin_orbit_eV": 3.84, "magnetic_order": "none"}, "notes_on_the_results": {"on_the_method": {"known_error": "In our tests on ten ionic halides to which it gave 4 to 6 eV, HSE06 was 1.1 to 2.6 eV narrower than the measured band gap."}}, "run_times": {"this_property": ["HSE06 single point with band energies, 2 runs (12 atoms, 16 k-points): 14 s (bands at 3 k-points) and 27 s (bands at 6 k-points) on 16 vCPUs (Intel Xeon).", "HSE06+SOC single point with band energies (12 atoms, 16 k-points, bands at 3 k-points): 5.7 min on 16 vCPUs (Intel Xeon).", "Together these used 1.7 vCPU-hours."]}}